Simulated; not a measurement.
{"material": "amorphous Al₂Zr₂O₇ on monolayer WS₂", "family": "amorphous insulators on monolayer channels", "design": {"channel": "WS2", "host": "Al", "guest": "Zr", "share": 0.5, "nitrogen": 0}, "what": "one periodic stack of amorphous Al₂Zr₂O₇ and monolayer WS₂, with two interfaces", "formula": "Al22W12Zr22H8O81S24", "method": "A stack is periodic, with one perfect trigonal prismatic sheet of 12 formula units between the two faces of a film of the insulator. The film was melted and quenched alone by the learned potential PET-MAD, with every mass set to 25 u, and four hydrogens on each face, which extra anions balance (two H₂O in an oxide). Restraints kept it within 21 Å, the anions apart, and each hydrogen on an anion near its face. That potential, with D3's dispersion, laid the sheet on the film and set the stack's height. Then r²SCAN+rVV10 relaxed its atoms for up to about eight steps at Γ, and r²SCAN at one other k-point lined up the sheet and the film's middle by the potentials at their atoms. The insulator's edges are medians over 6 cells of the glass alone, which PET-MAD quenched and r²SCAN relaxed. They are from PBE0 with 1/ε∞ of exact exchange, in one snapshot of PET-MAD's zero-point and 300 K vibrations. The sheet is cut from the 2H crystal, as r²SCAN+rVV10 relaxes that. Its edges are the free sheet's in HSE06, each moved as spin–orbit coupling moves r²SCAN's. The code is our DFT code, but for the crystal, the spin–orbit shifts and the glass's ε∞, which are VASP's.", "check_against_measurements": {"summary": "This method failed its check, against 20 barriers for holes by photoemission on MoS₂ and WS₂ of one or more layers. A change of insulator was 1.31 eV off (root mean square), where 0.5 was allowed and predicting no change gives 1.28. The values were 1.0 eV off, and the worst, one each of TiO₂ and ZnO, 2.5 eV. Three changes of channel on silica were 0.95 eV off, against 0.57. Six conduction edges by internal photoemission were from 0.4 eV too low to 1.4 eV too high. These figures are from before hydrogen was tethered to the anions in the melt. The channel's gap, which the barrier for electrons subtracts, is unchecked, as are the density, the permittivity and the bonds.", "properties": {}}, "caveats": ["The barriers rest on the dipoles of the film's faces, which the potential and the assumed amount of hydrogen set, and the standard errors leave that out. The potential feels no long-range field, and nothing keeps a film unpolarised. So a stack's barriers are for the film's middle, between faces whose own can differ by 2 eV. An insulator that is grown on a sheet may meet it quite differently, and its screening of the sheet's gap isn't included.", "A stack has a gap if r²SCAN gives it over 0.3 eV at its one k-point. The others are averaged in, and the mean is unsound if they are the majority.", "By our own rule, a cell is partly crystallised if its cations' strongest Bragg peak is over half a perfect crystal's. Glassy ones have 0.15 to 0.4 of it, and some lie between.", "The hybrid's gaps of these glasses can miss those of real films by about 2 eV either way. Silica's is 9.9 eV against a measured 8.9 (Afanas'ev and Stesmans, 2000).", "The quick quench leaves defects in some films, such as molecules of water, or silicon with under four anions."], "against_photoemission": "This very pair wasn't compared. In the check's Al₂O₃ on monolayer WS₂, the barrier for holes is 0.32 eV above one group's measured value. In the check's ZrO₂ on monolayer WS₂, the barrier for holes is 0.57 eV below one group's measured value. This design may miss by another amount.", "this_stack": {"electron_barrier_ev": 1.778, "hole_barrier_ev": 2.461, "r2scan_gap_at_one_k_point_ev": 2.475}, "mean_of_all_stacks": {"electron_barrier_ev": 1.801, "hole_barrier_ev": 2.442, "percent_with_a_gap": 100.0}, "partly_crystallised": false, "strongest_bragg_peak_of_the_cations": 0.231, "closest_pair_across_without_hydrogen": {"atoms": "S–O", "angstrom": 3.01}, "hydrogens_on_no_anion": 0, "oxygens_with_two_or_more_hydrogens": 1, "quench_ps": 14.1, "structure_from_learned_potential": {"lattice_angstrom": [[10.97, 0.0, 0.0], [-5.485, 9.5, 0.0], [0.0, 0.0, 25.578]], "sites_fractional": [["W", 0.1681, 0.6742, 0.0554], ["S", 0.8348, 0.3407, 0.9937], ["S", 0.835, 0.3409, 0.1162], ["W", 0.3339, 0.0059, 0.0547], ["S", 0.0019, 0.6738, 0.9939], ["S", 0.0013, 0.6746, 0.1162], ["W", 0.1687, 0.1742, 0.0543], ["S", 0.8351, 0.8409, 0.9935], ["S", 0.8353, 0.8416, 0.1158], ["W", 0.335, 0.5074, 0.055], ["S", 0.0017, 0.1744, 0.9934], ["S", 0.0032, 0.1751, 0.1149], ["W", 0.5016, 0.8406, 0.055], ["S", 0.1673, 0.5073, 0.9947], ["S", 0.1685, 0.5072, 0.1163], ["W", 0.5017, 0.3416, 0.0547], ["S", 0.1684, 0.0071, 0.9935], ["S", 0.1682, 0.008, 0.1155], ["W", 0.6688, 0.6742, 0.0548], ["S", 0.3351, 0.3414, 0.9935], ["S", 0.3346, 0.3404, 0.1156], ["W", 0.8354, 0.0074, 0.0546], ["S", 0.5015, 0.6739, 0.994], ["S", 0.5018, 0.6739, 0.1159], ["W", 0.6697, 0.1742, 0.0549], ["S", 0.3348, 0.8398, 0.9938], ["S", 0.3353, 0.8414, 0.1161], ["W", 0.8348, 0.5072, 0.055], ["S", 0.5017, 0.1733, 0.9945], ["S", 0.5013, 0.1742, 0.1149], ["W", 0.0013, 0.8404, 0.0547], ["S", 0.6681, 0.5071, 0.9936], ["S", 0.6678, 0.5075, 0.1159], ["W", 0.0008, 0.3408, 0.0549], ["S", 0.6686, 0.0072, 0.9939], ["S", 0.6694, 0.0078, 0.1159], ["Al", 0.4975, 0.5577, 0.7614], ["Zr", 0.198, 0.5139, 0.433], ["O", 0.2937, 0.5269, 0.8901], ["Zr", 0.0653, 0.1066, 0.7704], ["O", 0.9699, 0.642, 0.7421], ["O", 0.9061, 0.6225, 0.459], ["Al", 0.1209, 0.6213, 0.7457], ["Al", 0.6202, 0.4696, 0.677], ["O", 0.4265, 0.3983, 0.3935], ["O", 0.7958, 0.0961, 0.6061], ["Zr", 0.9459, 0.5482, 0.5274], ["O", 0.3091, 0.6781, 0.6165], ["Al", 0.733, 0.9224, 0.6278], ["O", 0.6478, 0.7336, 0.401], ["O", 0.1059, 0.099, 0.3021], ["O", 0.0353, 0.1564, 0.5468], ["Zr", 0.0459, 0.0893, 0.4565], ["O", 0.1617, 0.3137, 0.465], ["O", 0.2828, 0.7277, 0.408], ["O", 0.0671, 0.5681, 0.2856], ["O", 0.3909, 0.596, 0.4639], ["O", 0.4928, 0.1781, 0.3938], ["Zr", 0.9501, 0.7656, 0.6087], ["O", 0.0595, 0.7826, 0.5445], ["O", 0.8305, 0.3565, 0.4796], ["O", 0.2736, 0.1569, 0.7886], ["O", 0.9294, 0.89, 0.7604], ["O", 0.6006, 0.9964, 0.7577], ["Zr", 0.6136, 0.1613, 0.6979], ["O", 0.2937, 0.7566, 0.7292], ["O", 0.8032, 0.5303, 0.3438], ["O", 0.1151, 0.9403, 0.6374], ["O", 0.6705, 0.8526, 0.6904], ["O", 0.2524, 0.2053, 0.599], ["O", 0.8564, 0.0852, 0.4613], ["O", 0.4966, 0.4043, 0.7292], ["Al", 0.0986, 0.4341, 0.3002], ["O", 0.0199, 0.5495, 0.3909], ["O", 0.063, 0.8077, 0.3536], ["O", 0.4021, 0.4498, 0.8193], ["Zr", 0.8718, 0.1925, 0.5366], ["O", 0.4479, 0.2508, 0.8795], ["O", 0.2911, 0.9245, 0.4641], ["O", 0.3762, 0.892, 0.8307], ["O", 0.9988, 0.6007, 0.6235], ["Zr", 0.4448, 0.764, 0.6768], ["O", 0.1939, 0.4349, 0.3581], ["O", 0.2603, 0.4572, 0.5635], ["Zr", 0.7333, 0.9397, 0.3991], ["Al", 0.2377, 0.2899, 0.5378], ["O", 0.5065, 0.7281, 0.7922], ["Zr", 0.6007, 0.3594, 0.3485], ["Zr", 0.4383, 0.6582, 0.5462], ["O", 0.1892, 0.1526, 0.7019], ["O", 0.0559, 0.9081, 0.4627], ["O", 0.9328, 0.3335, 0.8497], ["O", 0.0778, 0.3081, 0.6501], ["O", 0.7671, 0.292, 0.3826], ["Al", 0.1987, 0.9514, 0.5162], ["Al", 0.0737, 0.9788, 0.354], ["O", 0.8168, 0.2484, 0.7411], ["Al", 0.8555, 0.7151, 0.7418], ["O", 0.8522, 0.0567, 0.8081], ["Zr", 0.5213, 0.0071, 0.5747], ["Al", 0.3243, 0.2655, 0.8433], ["Al", 0.5053, 0.0429, 0.8038], ["O", 0.9739, 0.3938, 0.5643], ["O", 0.7796, 0.5478, 0.561], ["Zr", 0.569, 0.575, 0.4496], ["Zr", 0.6428, 0.1763, 0.4488], ["O", 0.6538, 0.4365, 0.4297], ["O", 0.802, 0.6398, 0.6758], ["Zr", 0.1323, 0.4904, 0.6166], ["O", 0.5166, 0.204, 0.497], ["O", 0.2301, 0.1295, 0.5024], ["O", 0.7221, 0.0274, 0.3356], ["O", 0.4324, 0.3833, 0.508], ["Al", 0.3564, 0.749, 0.797], ["O", 0.5672, 0.9682, 0.4266], ["Zr", 0.7129, 0.8826, 0.7664], ["Al", 0.7694, 0.2006, 0.3246], ["O", 0.6881, 0.6649, 0.7671], ["Al", 0.9875, 0.6199, 0.331], ["Al", 0.8986, 0.526, 0.6827], ["O", 0.4463, 0.3311, 0.2977], ["O", 0.6546, 0.1507, 0.8443], ["O", 0.0373, 0.4787, 0.6993], ["O", 0.9338, 0.097, 0.7042], ["O", 0.1495, 0.2254, 0.8548], ["O", 0.6062, 0.2179, 0.5949], ["O", 0.2074, 0.1323, 0.3927], ["O", 0.4277, 0.8253, 0.5191], ["Al", 0.8381, 0.4686, 0.4172], ["Al", 0.2933, 0.0793, 0.6241], ["O", 0.1858, 0.5924, 0.8041], ["Zr", 0.0525, 0.1083, 0.6374], ["O", 0.652, 0.2424, 0.2925], ["O", 0.1289, 0.6029, 0.4879], ["O", 0.423, 0.5905, 0.7048], ["Al", 0.0183, 0.1731, 0.2664], ["Al", 0.9816, 0.2853, 0.7115], ["O", 0.6131, 0.6667, 0.5186], ["O", 0.5693, 0.8201, 0.598], ["O", 0.9376, 0.2654, 0.2976], ["Al", 0.3723, 0.2133, 0.7293], ["O", 0.6656, 0.0848, 0.5172], ["O", 0.4211, 0.1549, 0.6721], ["Zr", 0.274, 0.3017, 0.3323], ["O", 0.7238, 0.3837, 0.6828], ["O", 0.3266, 0.9965, 0.5706], ["O", 0.1777, 0.3443, 0.2662], ["O", 0.5359, 0.4476, 0.6184], ["O", 0.9159, 0.0571, 0.2197], ["Al", 0.4014, 0.8501, 0.4529], ["Zr", 0.5872, 0.3729, 0.5598], ["O", 0.4226, 0.1142, 0.2369], ["O", 0.5222, 0.9831, 0.6546], ["O", 0.5025, 0.1659, 0.7605], ["Zr", 0.1286, 0.3977, 0.8409], ["Zr", 0.3888, 0.2348, 0.4465], ["O", 0.8758, 0.9018, 0.6121], ["Al", 0.8157, 0.1975, 0.8086], ["Zr", 0.1052, 0.7551, 0.4313], ["O", 0.9356, 0.9796, 0.3876], ["O", 0.0923, 0.3101, 0.766], ["H", 0.4343, 0.1282, 0.1995], ["H", 0.575, 0.1843, 0.2674], ["H", 0.8385, 0.0613, 0.2042], ["H", 0.4097, 0.1906, 0.25], ["H", 0.314, 0.6088, 0.9102], ["H", 0.435, 0.2213, 0.9154], ["H", 0.6506, 0.2216, 0.8654], ["H", 0.4022, 0.5096, 0.8488]]}, "structure_after_r2scan": {"lattice_angstrom": [[10.97, 0.0, 0.0], [-5.485, 9.5, 0.0], [0.0, 0.0, 25.578]], "sites_fractional": [["W", 0.1735, 0.7087, 0.0615], ["S", 0.8396, 0.3748, 0.9994], ["S", 0.841, 0.3754, 0.1225], ["W", 0.3402, 0.0415, 0.0614], ["S", 0.0072, 0.7082, 0.9997], ["S", 0.0063, 0.7084, 0.1225], ["W", 0.1742, 0.2089, 0.0606], ["S", 0.8406, 0.8752, 0.9992], ["S", 0.8394, 0.8738, 0.1217], ["W", 0.3399, 0.5413, 0.061], ["S", 0.0073, 0.2088, 0.999], ["S", 0.0081, 0.2102, 0.1214], ["W", 0.5069, 0.8751, 0.0612], ["S", 0.1732, 0.5428, 0.0001], ["S", 0.1732, 0.5411, 0.1225], ["W", 0.5068, 0.3752, 0.0609], ["S", 0.1742, 0.0416, 0.9996], ["S", 0.1728, 0.042, 0.1224], ["W", 0.6735, 0.708, 0.0605], ["S", 0.3407, 0.3753, 0.9994], ["S", 0.3401, 0.3749, 0.1224], ["W", 0.8408, 0.0418, 0.0608], ["S", 0.5063, 0.7086, 0.9996], ["S", 0.5071, 0.7078, 0.1222], ["W", 0.6743, 0.2084, 0.0613], ["S", 0.3401, 0.875, 1.0], ["S", 0.3404, 0.8748, 0.1229], ["W", 0.8401, 0.5416, 0.061], ["S", 0.5074, 0.2076, 0.0004], ["S", 0.5078, 0.2093, 0.1224], ["W", 0.0068, 0.875, 0.0609], ["S", 0.6736, 0.5411, 0.9993], ["S", 0.6735, 0.542, 0.1222], ["W", 0.0069, 0.3755, 0.0606], ["S", 0.6735, 0.0416, 0.9997], ["S", 0.6744, 0.0415, 0.1226], ["Al", 0.4985, 0.5507, 0.7616], ["Zr", 0.199, 0.5063, 0.4312], ["O", 0.2812, 0.5064, 0.89], ["Zr", 0.066, 0.1017, 0.7691], ["O", 0.9706, 0.635, 0.7403], ["O", 0.9067, 0.6173, 0.4551], ["Al", 0.1216, 0.6141, 0.7436], ["Al", 0.6211, 0.4664, 0.6759], ["O", 0.4252, 0.3929, 0.392], ["O", 0.7853, 0.0832, 0.6033], ["Zr", 0.9411, 0.5389, 0.5233], ["O", 0.3087, 0.6686, 0.6146], ["Al", 0.734, 0.9135, 0.6271], ["O", 0.6485, 0.7276, 0.3994], ["O", 0.1076, 0.0935, 0.3004], ["O", 0.0353, 0.1478, 0.546], ["Zr", 0.0462, 0.0802, 0.4549], ["O", 0.1621, 0.3043, 0.463], ["O", 0.2859, 0.7192, 0.4067], ["O", 0.0703, 0.5631, 0.2825], ["O", 0.3918, 0.5874, 0.4626], ["O", 0.4916, 0.1725, 0.3912], ["Zr", 0.9556, 0.7622, 0.6076], ["O", 0.0576, 0.7769, 0.5422], ["O", 0.8313, 0.352, 0.4752], ["O", 0.2749, 0.1502, 0.7873], ["O", 0.929, 0.8844, 0.7583], ["O", 0.6067, 0.9937, 0.7573], ["Zr", 0.6122, 0.1549, 0.6941], ["O", 0.2946, 0.7494, 0.7274], ["O", 0.8058, 0.5226, 0.3408], ["O", 0.1206, 0.9356, 0.6355], ["O", 0.6692, 0.8432, 0.6893], ["O", 0.2577, 0.2, 0.5963], ["O", 0.8559, 0.0755, 0.4606], ["O", 0.4988, 0.3989, 0.7283], ["Al", 0.1009, 0.4292, 0.2983], ["O", 0.0224, 0.5433, 0.3879], ["O", 0.0647, 0.8017, 0.3512], ["O", 0.4051, 0.4422, 0.8197], ["Zr", 0.8711, 0.1835, 0.535], ["O", 0.4324, 0.2407, 0.8844], ["O", 0.2938, 0.9156, 0.4625], ["O", 0.3754, 0.8864, 0.828], ["O", 0.9988, 0.595, 0.6216], ["Zr", 0.4441, 0.7524, 0.6749], ["O", 0.1956, 0.43, 0.3563], ["O", 0.257, 0.4484, 0.5608], ["Zr", 0.7341, 0.9335, 0.3975], ["Al", 0.2373, 0.2823, 0.5357], ["O", 0.5071, 0.7216, 0.7918], ["Zr", 0.6007, 0.3514, 0.3451], ["Zr", 0.4392, 0.6467, 0.5444], ["O", 0.191, 0.1493, 0.7006], ["O", 0.0594, 0.9004, 0.4591], ["O", 0.9267, 0.3267, 0.8439], ["O", 0.0746, 0.3002, 0.6463], ["O", 0.7657, 0.2844, 0.3797], ["Al", 0.2006, 0.9436, 0.5139], ["Al", 0.0752, 0.9727, 0.352], ["O", 0.8165, 0.2419, 0.7362], ["Al", 0.8572, 0.7093, 0.7406], ["O", 0.8539, 0.0522, 0.8051], ["Zr", 0.5238, 0.9945, 0.5733], ["Al", 0.3197, 0.257, 0.8423], ["Al", 0.5051, 0.0368, 0.8012], ["O", 0.97, 0.3855, 0.5614], ["O", 0.7736, 0.5293, 0.5585], ["Zr", 0.5708, 0.568, 0.4475], ["Zr", 0.6421, 0.1723, 0.4465], ["O", 0.654, 0.4298, 0.4258], ["O", 0.804, 0.6353, 0.6742], ["Zr", 0.1293, 0.484, 0.6138], ["O", 0.5174, 0.2017, 0.4944], ["O", 0.2301, 0.121, 0.5003], ["O", 0.7226, 0.0202, 0.3338], ["O", 0.4309, 0.377, 0.5066], ["Al", 0.3567, 0.7422, 0.7954], ["O", 0.5693, 0.9638, 0.4253], ["Zr", 0.7141, 0.8754, 0.7653], ["Al", 0.7692, 0.1928, 0.3223], ["O", 0.6895, 0.6583, 0.7658], ["Al", 0.9903, 0.6148, 0.3277], ["Al", 0.8982, 0.5196, 0.6807], ["O", 0.4449, 0.323, 0.2958], ["O", 0.6528, 0.1453, 0.8419], ["O", 0.0382, 0.4729, 0.6966], ["O", 0.9342, 0.0901, 0.7011], ["O", 0.1423, 0.2143, 0.85], ["O", 0.5984, 0.2048, 0.5951], ["O", 0.2089, 0.1254, 0.3904], ["O", 0.4322, 0.8173, 0.5174], ["Al", 0.8388, 0.4636, 0.4131], ["Al", 0.2984, 0.0732, 0.6206], ["O", 0.1861, 0.5854, 0.8022], ["Zr", 0.0573, 0.1032, 0.6361], ["O", 0.6518, 0.2329, 0.2889], ["O", 0.1285, 0.5958, 0.4859], ["O", 0.4206, 0.5812, 0.7054], ["Al", 0.0177, 0.1668, 0.2656], ["Al", 0.9821, 0.2781, 0.7081], ["O", 0.6157, 0.6589, 0.5166], ["O", 0.5699, 0.8081, 0.5971], ["O", 0.9392, 0.2606, 0.2972], ["Al", 0.3728, 0.2079, 0.7277], ["O", 0.6653, 0.0841, 0.5154], ["O", 0.4207, 0.1501, 0.6701], ["Zr", 0.2742, 0.2958, 0.3304], ["O", 0.7229, 0.3785, 0.6797], ["O", 0.3294, 0.9881, 0.5676], ["O", 0.1774, 0.3374, 0.2644], ["O", 0.5365, 0.4471, 0.6174], ["O", 0.9089, 0.0455, 0.2215], ["Al", 0.4046, 0.8423, 0.4513], ["Zr", 0.5807, 0.3611, 0.5601], ["O", 0.4012, 0.0665, 0.2484], ["O", 0.5181, 0.9713, 0.6537], ["O", 0.5033, 0.1592, 0.7575], ["Zr", 0.1216, 0.3879, 0.8382], ["Zr", 0.3883, 0.2299, 0.4441], ["O", 0.8793, 0.897, 0.6116], ["Al", 0.8092, 0.1871, 0.8036], ["Zr", 0.1085, 0.7484, 0.4284], ["O", 0.9374, 0.975, 0.3856], ["O", 0.0926, 0.3047, 0.7625], ["H", 0.3745, 0.028, 0.2137], ["H", 0.5708, 0.1671, 0.2672], ["H", 0.8216, 0.0374, 0.2107], ["H", 0.3743, 0.1378, 0.251], ["H", 0.3041, 0.5849, 0.9126], ["H", 0.4, 0.1586, 0.9058], ["H", 0.657, 0.2169, 0.865], ["H", 0.4001, 0.4983, 0.8494]]}, "definitions": "The barrier for holes is the channel's valence edge less the insulator's, and that for electrons is the insulator's conduction edge less the channel's. By our own rule, the glass's valence edge passes over one filled level for every 20 anions, which in oxides usually puts it 0.2 to 0.7 eV under the highest, and with nitrogen can put it further. Its conduction edge passes over up to as many empty levels that are spread over fewer than ten atoms.", "run_times": ["r²SCAN and HSE06 on the channel in our DFT code, 2 runs (3 to 12 atoms): 22 to 28 s each on 16 vCPUs (AMD EPYC, Intel Xeon).", "melt, quench and vibrations of the glass with PET-MAD, 6 runs (110 atoms): 1,083 to 4,447 s each on 4 vCPUs (AMD EPYC, Intel Xeon).", "r²SCAN relaxation of the glass in our DFT code, 6 runs (110 atoms): 102 to 348 s each on 16 vCPUs (AMD EPYC, Intel Xeon).", "levels of the glass in our DFT code, once with HSE06 and twice with dielectric-dependent PBE0, 6 runs (110 atoms): 188 to 1,112 s each on 16 vCPUs (AMD EPYC, Intel Xeon).", "melt and quench of the film with PET-MAD, 16 runs (133 atoms): 1,001 to 3,455 s each on 4 vCPUs (AMD EPYC, Intel Xeon).", "relaxation of the sheet on the film with PET-MAD and D3, 16 runs (169 atoms): 273 to 948 s each on 4 vCPUs (AMD EPYC, Intel Xeon).", "r²SCAN+rVV10 relaxation of the stack in our DFT code, 16 runs (169 atoms): 58 to 124 s each on 16 vCPUs (AMD EPYC)."]}